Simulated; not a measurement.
{"subject": "Diffusion of Ag in place of Rh, with one Rh vacancy, along the Σ3 (112)[1-10] symmetric tilt boundary of RhAl (CsCl type)", "series": ["Vacancies, alone or with a guest, diffusing along the Σ3 (112)[1-10] symmetric tilt boundary of RhAl (CsCl type), in which the moving element changes", "Diffusion of Ag in place of Rh, with one Rh vacancy, along grain boundaries of RhAl (CsCl type), in which the boundary changes"], "method": "Plane-wave PAW r²SCAN, at a cutoff of 450 eV, with no spin–orbit coupling, zero-point energy, tunnelling or entropy. The periodic cell has 192 sites and one defect, 9.9 Å from its images. Its size is fixed, as are the atoms at its second boundary, 14.8 Å away. The perfect crystal's cell has 128 sites, and meshes that are about as dense. A learned potential proposed the defect's forms and the hops between them, some of several atoms at once, within about 4.5 Å of the boundary. An optimiser of ours then relaxed on r²SCAN's forces the forms that might be lowest, and the forms and saddles of the lowest routes, aiming at 0.03 eV/Å, on 4 k-points and with a Gaussian smearing of 0.25 eV. Those runs had no spin. It passed by those of the host's hops that the potential, corrected by the case's DFT results, put about 0.3 eV or more under their route's top. Hops in which atoms pass from site to site in a ring round the cell, or that take an antisite about half its width from the rest of the defect, were left out. Each relaxed hop was traced from end to end, in steps that move no atom by more than about 1 Å, so a short one may have no points but its ends and its top. No frequencies were calculated. Each energy is a single point on 22 k-points, with a search for lower electronic states, extrapolated from a smearing of 0.15 eV. There the program solves a few k-points and interpolates to the rest, and the search's trials take a coarser mesh. The other methods are such single points on r²SCAN's deciding structures, on 22 k-points, scaled to their own volume of RhAl: PBEsol (360 eV, lengths × 0.9977) and RPBE (360 eV, lengths × 1.0142). Lengths, charges and moments are r²SCAN's. A route is a chain of hops that carries Ag on without end, at least partly along the named direction, and its migration barrier is its highest point over that defect's lowest form. A guest and its vacancy or extra atom travel together, within about half the cell's width, so routes on which they part are left out. Of the host's atoms only Rh was sent from site to site, so forms and routes with antisites weren't sought, though any that turned up count. They could raise or lower the barrier. Each migration barrier counts from the lowest state in its own cell, so where the boundary binds the mover it can have a higher one than the crystal and still carry more.", "known_errors": "In random cases without a gap, a second search, twice as hard and on another potential, changed the easiest direction's value by 0.03 eV on average (2% of the mean value), and by over 0.1 eV in 4 of 32, and the other direction's by 0.02 eV on average (1% of the mean value), and by over 0.1 eV in 3 of 32. In tests, mostly of metals' grain boundaries, a new search in a cell of about twice the area changed the easiest direction's value by 0.15 eV on average (8% of the mean value), and by over 0.1 eV in 7 of 12, and the other direction's by 0.13 eV on average (6% of the mean value), and by over 0.1 eV in 3 of 11. One ordered boundary or interface at 0 K isn't a real one, which is more disordered and has many routes. ", "lab_check": "Too few measurements could be compared to pass or fail our migration barriers in conducting compounds. The mean error of r²SCAN was 1.56 eV for 3 loosely measured activation energies of guests in films of TiN (205% of their size, with all of ours too high). Such measurements disagree widely, and a film may have open gaps between its grains.", "clean_boundary": {"method": "r²SCAN", "crystal": "CsCl type", "sigma": 3, "disorientation_deg": 60.0, "energy_J_m2": 0.646, "excess_volume_A": 0.18, "work_of_separation_J_m2": 3.93, "roomiest_hole_radius_A": 1.9, "roomiest_hole_radius_in_the_bulk_A": 1.67, "repeat_in_coincidence_cells": 1, "found_by": "A search of 1,212 trials on interatomic potentials, ranked by the learned PET-MAD, varied the grains' slide, the boundary's number of atoms and its repeat, at the crystal's composition. r²SCAN relaxed the lowest candidates, and this is the lowest of those that ended soundly, or the simplest that ties with it."}, "doubts": ["Some of these results are doubtful; see the notes after them."], "in_the_perfect_crystal": [{"defect": "Ag in place of Rh, with one Rh vacancy", "searched": {"PET-MAD": {"starts": 20, "forms": 4, "paths": 13}, "r²SCAN": {"forms": 4, "paths": 2}}, "forms": [{"form": "A", "Ag": {"neighbours_A": {"Al": [2.63, 2.63, 2.63, 2.63, 2.64, 2.64, 2.65, 2.65], "Rh": [2.93, 2.95, 2.95, 2.95, 2.95]}, "next_atom_beyond_those_A": 4.2, "Voronoi_volume_A3": 14.1, "from_the_nearest_Rh_site_A": 0.02, "Bader_charge_e": -1.41}, "emptiest_Rh_site_before_it_was_emptied": {"neighbours_A": {"Al": [2.58, 2.58, 2.58, 2.58, 2.58, 2.58, 2.58, 2.58], "Rh": [2.98, 2.98, 2.98, 2.98, 2.98, 2.98]}, "next_atom_beyond_those_A": 4.21, "Voronoi_volume_A3": 13.2}, "nearest_atom_to_that_site_now_A": 2.48, "Ag_to_that_A": 3.0, "over_the_lowest_form_eV": {"r²SCAN": 0.0}}, {"form": "B", "Ag": {"neighbours_A": {"Al": [2.64, 2.64, 2.64, 2.64, 2.66, 2.66, 2.66, 2.66], "Rh": [2.95, 2.95, 2.96, 2.96, 2.99, 2.99]}, "next_atom_beyond_those_A": 4.19, "Voronoi_volume_A3": 14.0, "from_the_nearest_Rh_site_A": 0.03, "Bader_charge_e": -1.05}, "emptiest_Rh_site_before_it_was_emptied": {"neighbours_A": {"Al": [2.58, 2.58, 2.58, 2.58, 2.58, 2.58, 2.58, 2.58], "Rh": [2.98, 2.98, 2.98, 2.98, 2.98, 2.98]}, "next_atom_beyond_those_A": 4.21, "Voronoi_volume_A3": 13.2}, "nearest_atom_to_that_site_now_A": 2.42, "Ag_to_that_A": 4.18, "over_the_lowest_form_eV": {"r²SCAN": 0.02}}, {"form": "C", "Ag": {"neighbours_A": {"Al": [2.63, 2.63, 2.63, 2.65, 2.65, 2.65, 2.68, 2.75], "Rh": [2.94, 2.94, 2.94, 3.0, 3.0, 3.0]}, "next_atom_beyond_those_A": 4.17, "Voronoi_volume_A3": 14.1, "from_the_nearest_Rh_site_A": 0.06, "Bader_charge_e": -1.07}, "emptiest_Rh_site_before_it_was_emptied": {"neighbours_A": {"Al": [2.58, 2.58, 2.58, 2.58, 2.58, 2.58, 2.58, 2.58], "Rh": [2.98, 2.98, 2.98, 2.98, 2.98, 2.98]}, "next_atom_beyond_those_A": 4.21, "Voronoi_volume_A3": 13.2}, "nearest_atom_to_that_site_now_A": 2.35, "Ag_to_that_A": 5.1, "over_the_lowest_form_eV": {"r²SCAN": 0.07}}], "main_hops": [{"hop": 1, "between_forms": ["A", "A"], "atoms_that_move_A": [["Ag", 3.02]], "Ag_at_the_top": {"neighbours_A": {"Al": [2.39, 2.39, 2.39, 2.39]}, "next_atom_beyond_those_A": 3.32, "Voronoi_volume_A3": 17.5, "Bader_charge_e": -0.96}, "top_over_its_two_ends_eV": {"r²SCAN": [2.32, 2.32]}, "top_over_the_lowest_form_eV": {"r²SCAN": 2.32}}, {"hop": 2, "between_forms": ["A", "B"], "atoms_that_move_A": [["Rh", 3.04]], "Rh_at_the_top": {"neighbours_A": {"Al": [2.32, 2.32, 2.33, 2.33]}, "next_atom_beyond_those_A": 3.26, "Voronoi_volume_A3": 16.9, "Bader_charge_e": -1.75}, "top_over_its_two_ends_eV": {"r²SCAN": [3.52, 3.5]}, "top_over_the_lowest_form_eV": {"r²SCAN": 3.52}}], "lowest_route_in_any_direction": {"hops_in_a_repeat": 5, "repeat_A": 2.98, "highest_hop": 2, "migration_barrier_eV": {"r²SCAN": 3.52, "PBEsol": 3.47, "RPBE": 3.08}}}], "at_the_boundary": [{"defect": "Ag in place of Rh, with one Rh vacancy", "searched": {"PET-MAD": {"starts": 76, "forms": 66, "paths": 180}, "r²SCAN": {"forms": 23, "paths": 18, "further_tops_looked_at": 6}}, "forms": [{"form": "A", "Ag": {"height_A": 1.31, "neighbours_A": {"Al": [2.6, 2.63, 2.63, 2.7, 2.71, 2.74, 2.88], "Rh": [2.71, 2.94, 2.94, 2.99, 3.04, 3.04]}, "next_atom_beyond_those_A": 3.67, "Voronoi_volume_A3": 14.9, "from_the_nearest_Rh_site_A": 0.07, "Bader_charge_e": -0.87}, "emptiest_Rh_site_before_it_was_emptied": {"height_A": 1.37, "neighbours_A": {"Al": [2.5, 2.53, 2.53, 2.56, 2.6, 2.66, 2.66], "Rh": [2.75, 2.95, 2.95, 2.97, 3.03, 3.03]}, "next_atom_beyond_those_A": 3.73, "Voronoi_volume_A3": 13.7}, "nearest_atom_to_that_site_now_A": 2.25, "Ag_to_that_A": 5.14, "over_the_lowest_form_eV": {"r²SCAN": 0.0}}, {"form": "B", "Ag": {"height_A": 1.33, "neighbours_A": {"Al": [2.6, 2.62, 2.63, 2.63, 2.68, 2.7, 2.73], "Rh": [2.72, 2.95, 2.96, 2.96, 3.04, 3.09]}, "next_atom_beyond_those_A": 3.67, "Voronoi_volume_A3": 14.5, "from_the_nearest_Rh_site_A": 0.05, "Bader_charge_e": -0.96}, "emptiest_Rh_site_before_it_was_emptied": {"height_A": 1.37, "neighbours_A": {"Al": [2.5, 2.53, 2.53, 2.56, 2.6, 2.66, 2.66], "Rh": [2.75, 2.95, 2.95, 2.97, 3.03, 3.03]}, "next_atom_beyond_those_A": 3.73, "Voronoi_volume_A3": 13.7}, "nearest_atom_to_that_site_now_A": 2.39, "Ag_to_that_A": 4.21, "over_the_lowest_form_eV": {"r²SCAN": 0.1}}, {"form": "C", "Ag": {"height_A": 1.08, "neighbours_A": {"Al": [2.64, 2.69, 2.69, 2.69, 2.71, 2.71, 2.77], "Rh": [2.94, 2.95, 3.01, 3.01, 3.19]}, "next_atom_beyond_those_A": 3.43, "Voronoi_volume_A3": 16.7, "from_the_nearest_Rh_site_A": 0.3, "Bader_charge_e": -0.9}, "emptiest_Rh_site_before_it_was_emptied": {"height_A": 1.37, "neighbours_A": {"Al": [2.5, 2.53, 2.53, 2.56, 2.6, 2.66, 2.66], "Rh": [2.75, 2.95, 2.95, 2.97, 3.03, 3.03]}, "next_atom_beyond_those_A": 3.73, "Voronoi_volume_A3": 13.7}, "nearest_atom_to_that_site_now_A": 2.4, "Ag_to_that_A": 2.45, "over_the_lowest_form_eV": {"r²SCAN": 0.22}}, {"form": "D", "Ag": {"height_A": 1.31, "neighbours_A": {"Al": [2.62, 2.62, 2.63, 2.64, 2.67, 2.73, 2.74], "Rh": [2.7, 2.94, 2.95, 3.0, 3.01]}, "next_atom_beyond_those_A": 3.65, "Voronoi_volume_A3": 14.8, "from_the_nearest_Rh_site_A": 0.07, "Bader_charge_e": -1.18}, "emptiest_Rh_site_before_it_was_emptied": {"height_A": 2.51, "neighbours_A": {"Al": [2.56, 2.56, 2.57, 2.57, 2.59, 2.59, 2.59, 2.65], "Rh": [2.95, 2.95, 2.98, 2.98, 3.0, 3.05]}, "next_atom_beyond_those_A": 4.19, "Voronoi_volume_A3": 13.3}, "nearest_atom_to_that_site_now_A": 2.43, "Ag_to_that_A": 3.01, "over_the_lowest_form_eV": {"r²SCAN": 0.46}}, {"form": "E", "Ag": {"height_A": 1.32, "neighbours_A": {"Al": [2.61, 2.62, 2.62, 2.63, 2.7, 2.71, 2.73], "Rh": [2.73, 2.92, 2.96, 2.97, 3.03]}, "next_atom_beyond_those_A": 3.69, "Voronoi_volume_A3": 15.0, "from_the_nearest_Rh_site_A": 0.06, "Bader_charge_e": -1.08}, "emptiest_Rh_site_before_it_was_emptied": {"height_A": 0.0, "neighbours_A": {"Al": [2.57, 2.59, 2.62, 2.62, 2.64, 2.64, 2.64, 2.64], "Rh": [3.03, 3.03, 3.03, 3.03, 3.05, 3.05]}, "next_atom_beyond_those_A": 4.21, "Voronoi_volume_A3": 14.0}, "nearest_atom_to_that_site_now_A": 2.51, "Ag_to_that_A": 2.98, "over_the_lowest_form_eV": {"r²SCAN": 0.99}}, {"form": "F", "Ag": {"height_A": 1.32, "neighbours_A": {"Al": [2.61, 2.62, 2.63, 2.65, 2.68, 2.72, 2.74], "Rh": [2.72, 2.94, 2.95, 2.98, 3.06, 3.07]}, "next_atom_beyond_those_A": 3.69, "Voronoi_volume_A3": 14.6, "from_the_nearest_Rh_site_A": 0.06, "Bader_charge_e": -0.94}, "emptiest_Rh_site_before_it_was_emptied": {"height_A": 0.0, "neighbours_A": {"Al": [2.57, 2.59, 2.62, 2.62, 2.64, 2.64, 2.64, 2.64], "Rh": [3.03, 3.03, 3.03, 3.03, 3.05, 3.05]}, "next_atom_beyond_those_A": 4.21, "Voronoi_volume_A3": 14.0}, "nearest_atom_to_that_site_now_A": 2.45, "Ag_to_that_A": 4.27, "over_the_lowest_form_eV": {"r²SCAN": 1.06}}, {"form": "G", "Ag": {"height_A": 1.09, "neighbours_A": {"Al": [2.46, 2.57, 2.92, 2.92, 3.05, 3.05, 3.08], "Rh": [2.7, 2.7, 2.74, 2.76, 2.76, 2.85]}, "next_atom_beyond_those_A": 3.3, "Voronoi_volume_A3": 14.7, "from_the_nearest_Rh_site_A": 2.42, "Bader_charge_e": -0.59}, "antisites": ["Ag on Al, 3.7 Å from the empty site", "Al on Rh, 5.8 Å from the empty site"], "element_of_the_empty_site": "Rh", "emptiest_Rh_site_before_it_was_emptied": {"height_A": 1.37, "neighbours_A": {"Al": [2.5, 2.53, 2.53, 2.56, 2.6, 2.66, 2.66], "Rh": [2.75, 2.95, 2.95, 2.97, 3.03, 3.03]}, "next_atom_beyond_those_A": 3.73, "Voronoi_volume_A3": 13.7}, "nearest_atom_to_that_site_now_A": 2.35, "Ag_to_that_A": 3.7, "host_atoms_well_off_their_sites": 1, "over_the_lowest_form_eV": {"r²SCAN": 1.43}}, {"form": "H", "Ag": {"height_A": 1.13, "neighbours_A": {"Al": [2.5, 2.52, 2.98, 2.98, 2.99, 2.99, 3.13], "Rh": [2.68, 2.71, 2.71, 2.74, 2.75, 2.75]}, "next_atom_beyond_those_A": 3.48, "Voronoi_volume_A3": 14.5, "from_the_nearest_Rh_site_A": 2.5, "Bader_charge_e": -0.65}, "antisites": ["Ag on Al, 3.8 Å from the empty site", "Al on Rh, 5.8 Å from the empty site"], "element_of_the_empty_site": "Rh", "emptiest_Rh_site_before_it_was_emptied": {"height_A": 1.37, "neighbours_A": {"Al": [2.5, 2.53, 2.53, 2.56, 2.6, 2.66, 2.66], "Rh": [2.75, 2.95, 2.95, 2.97, 3.03, 3.03]}, "next_atom_beyond_those_A": 3.73, "Voronoi_volume_A3": 13.7}, "nearest_atom_to_that_site_now_A": 2.4, "Ag_to_that_A": 3.66, "host_atoms_well_off_their_sites": 1, "over_the_lowest_form_eV": {"r²SCAN": 1.47}}, {"form": "I", "Ag": {"height_A": 0.13, "neighbours_A": {"Al": [2.61, 2.8, 2.87, 2.9, 3.1, 3.17, 3.19], "Rh": [2.67, 2.69, 2.71, 2.71, 2.82, 2.92]}, "next_atom_beyond_those_A": 3.97, "Voronoi_volume_A3": 16.3, "from_the_nearest_Rh_site_A": 2.43, "Bader_charge_e": -0.34}, "antisites": ["Ag on Al, 2.7 Å from the empty site", "Al on Rh, 4.2 Å from the empty site"], "element_of_the_empty_site": "Rh", "emptiest_Rh_site_before_it_was_emptied": {"height_A": 1.37, "neighbours_A": {"Al": [2.5, 2.53, 2.53, 2.56, 2.6, 2.66, 2.66], "Rh": [2.75, 2.95, 2.95, 2.97, 3.03, 3.03]}, "next_atom_beyond_those_A": 3.73, "Voronoi_volume_A3": 13.7}, "nearest_atom_to_that_site_now_A": 0.22, "Ag_to_that_A": 2.76, "host_atoms_well_off_their_sites": 1, "over_the_lowest_form_eV": {"r²SCAN": 1.55}}], "main_hops": [{"hop": 1, "between_forms": ["I", "B"], "atoms_that_move_A": [["Al", 2.41], ["Ag", 2.4]], "Ag_at_the_top": {"height_A": 0.59, "neighbours_A": {"Al": [2.51, 2.63, 2.69, 2.81, 3.13], "Rh": [2.52, 2.63, 2.78, 3.06]}, "next_atom_beyond_those_A": 3.2, "Voronoi_volume_A3": 16.8}, "top_over_its_two_ends_eV": {"r²SCAN": [0.38, 1.84]}, "top_over_the_lowest_form_eV": {"r²SCAN": 1.94}}, {"hop": 2, "between_forms": ["H", "G"], "atoms_that_move_A": [["Al", 2.76], ["Al", 2.38], ["Ag", 2.24]], "Ag_at_the_top": {"height_A": 0.37, "neighbours_A": {"Al": [2.58, 2.73, 2.76, 2.76], "Rh": [2.64, 2.64, 2.68]}, "next_atom_beyond_those_A": 3.09, "Voronoi_volume_A3": 17.3, "Bader_charge_e": -0.32}, "top_over_its_two_ends_eV": {"r²SCAN": [1.26, 1.31]}, "top_over_the_lowest_form_eV": {"r²SCAN": 2.74}}, {"hop": 3, "between_forms": ["C", "E"], "atoms_that_move_A": [["Rh", 3.1]], "Rh_at_the_top": {"height_A": 0.74, "neighbours_A": {"Al": [2.3, 2.32, 2.47, 2.67], "Ag": [2.63]}, "next_atom_beyond_those_A": 3.22, "Voronoi_volume_A3": 17.5, "Bader_charge_e": -1.8}, "top_over_its_two_ends_eV": {"r²SCAN": [2.9, 2.13]}, "top_over_the_lowest_form_eV": {"r²SCAN": 3.12}}, {"hop": 4, "between_forms": ["one that isn't listed", "E"], "atoms_that_move_A": [["Rh", 3.06]], "Rh_at_the_top": {"height_A": 1.24, "neighbours_A": {"Al": [2.35, 2.36, 2.36, 2.36]}, "next_atom_beyond_those_A": 3.24, "Voronoi_volume_A3": 17.5, "Bader_charge_e": -1.88}, "top_over_the_lowest_form_eV": {"r²SCAN": 3.63}}, {"hop": 5, "between_forms": ["F", "D"], "atoms_that_move_A": [["Rh", 3.05]], "Rh_at_the_top": {"height_A": 1.22, "neighbours_A": {"Al": [2.35, 2.36, 2.37, 2.38]}, "next_atom_beyond_those_A": 3.17, "Voronoi_volume_A3": 17.5, "Bader_charge_e": -1.94}, "top_over_its_two_ends_eV": {"r²SCAN": [2.59, 3.2]}, "top_over_the_lowest_form_eV": {"r²SCAN": 3.65}}], "lowest_route_along_[1-10]": {"hops_in_a_repeat": 7, "repeat_A": {"[1-10]": 4.21, "[11-1]": 0.0}, "highest_hop": 3, "migration_barrier_eV": {"r²SCAN": 3.12, "PBEsol": 3.03, "RPBE": 2.74}}, "lowest_route_along_[11-1]": {"hops_in_a_repeat": 16, "repeat_A": {"[1-10]": 0.0, "[11-1]": 5.16}, "highest_hop": 5, "migration_barrier_eV": {"r²SCAN": 3.65, "PBEsol": 3.58, "RPBE": 3.19}}}], "result": {"in the perfect crystal": {"migration_barrier_eV": {"r²SCAN": 3.52, "PBEsol": 3.47, "RPBE": 3.08}}, "along [1-10]": {"migration_barrier_eV": {"r²SCAN": 3.12, "PBEsol": 3.03, "RPBE": 2.74}}, "along [11-1]": {"migration_barrier_eV": {"r²SCAN": 3.65, "PBEsol": 3.58, "RPBE": 3.19}}, "segregation_energy_eV_negative_if_bound": {"r²SCAN": -1.17, "PBEsol": -1.07, "RPBE": -1.04}, "easiest_top_over_the_lowest_state_in_the_perfect_crystal_eV": {"r²SCAN": 1.95, "PBEsol": 1.96, "RPBE": 1.69}, "easiest_direction_less_the_perfect_crystal_eV": {"r²SCAN": -0.4, "PBEsol": -0.43, "RPBE": -0.34}, "agreement": "The methods agree on the sign. In r²SCAN, PBEsol and RPBE the migration barrier is lower along the boundary. They span 0.09 eV, or 21% of the largest.", "with_the_segregation_energy_counted": {"about": "That difference plus the segregation energy is the change in the activation energy of the flux that this defect carries, while it's dilute and in equilibrium with the perfect crystal. A strongly bound one soon fills its sites, and then gains less. Another defect may carry more.", "easiest_direction_less_the_perfect_crystal_eV": {"r²SCAN": -1.57, "PBEsol": -1.51, "RPBE": -1.39}, "agreement": "The methods agree on the sign. In r²SCAN, PBEsol and RPBE that flux has a lower activation energy along the boundary. They span 0.18 eV, or 11% of the largest."}, "log10_rates": {"about": "The common logarithm of (kT/h) exp(−E/kT), per second, with that migration barrier as E. The prefactor is assumed, and entropies and correlation are left out, so it may be off by a few powers of ten. It's for a defect that is already there.", "at_100_C": {"easiest direction": {"r²SCAN": -29.2, "PBEsol": -28.0, "RPBE": -24.1, "spread": 5.1}, "perfect crystal": {"r²SCAN": -34.7, "PBEsol": -34.0, "RPBE": -28.7, "spread": 6.0}}, "at_400_C": {"easiest direction": {"r²SCAN": -10.2, "PBEsol": -9.5, "RPBE": -7.4, "spread": 2.8}, "perfect crystal": {"r²SCAN": -13.2, "PBEsol": -12.8, "RPBE": -9.9, "spread": 3.3}}}}, "structures": {"of": "Ag in place of Rh, with one Rh vacancy, at the boundary, relaxed in r²SCAN", "cell_A": [[8.4246, 5.159, 0.0], [-8.4246, 5.159, 0.0], [0.0, 0.0, 29.5467]], "boundary_at_z_A": 14.77, "symbols": "Al Al Al Al Al Al Al Al Al Al Al Al Rh Rh Rh Rh Rh Rh Rh Rh Rh Rh Rh Rh Al Al Al Al Al Al Al Al Al Al Al Al Al Al Al Al Al Al Al Al Al Al Al Al Al Al Al Al Al Al Al Al Al Al Al Al Al Al Al Al Al Al Al Al Al Al Al Al Al Al Al Al Al Al Al Al Al Al Al Al Al Al Al Al Al Al Al Al Al Al Al Al Al Al Al Al Al Al Al Al Al Al Al Al Rh Rh Rh Rh Rh Rh Rh Rh Rh Rh Rh Rh Rh Rh Rh Rh Rh Rh Rh Rh Rh Rh Rh Rh Rh Rh Rh Rh Rh Rh Rh Rh Rh Rh Rh Rh Rh Rh Rh Rh Rh Rh Rh Rh Rh Rh Rh Rh Rh Rh Rh Rh Rh Rh Rh Rh Rh Rh Rh Rh Rh Rh Rh Rh Rh Rh Rh Rh Rh Rh Rh Rh Rh Rh Rh Rh Rh Rh Rh Rh Rh Rh Ag", "lowest_form_A": [[-2.11, 5.2, 0.0], [-4.21, 6.93, 1.34], [-4.21, 6.93, 28.21], [2.11, 0.04, 0.0], [0.0, 1.77, 1.34], [0.0, 1.77, 28.21], [2.11, 5.2, 0.0], [0.0, 6.93, 1.34], [0.0, 6.93, 28.21], [6.32, 5.2, 0.0], [4.21, 6.93, 1.34], [4.21, 6.93, 28.21], [-2.11, 7.79, 0.0], [-4.21, 9.49, 1.37], [-4.21, 9.49, 28.17], [2.11, 2.63, 0.0], [0.0, 4.33, 1.37], [0.0, 4.33, 28.17], [2.11, 7.79, 0.0], [0.0, 9.49, 1.37], [0.0, 9.49, 28.17], [6.32, 7.79, 0.0], [4.21, 9.49, 1.37], [4.21, 9.49, 28.17], [-2.1, 8.62, 2.48], [-4.21, 5.17, 3.73], [-2.1, 6.88, 4.95], [-4.21, 8.6, 6.18], [-2.1, 5.14, 7.39], [-4.21, 6.86, 8.61], [-2.1, 8.57, 9.84], [-4.2, 10.32, 11.14], [-2.04, 6.86, 12.26], [-4.2, 8.7, 13.43], [-2.1, 10.3, 14.75], [-4.2, 8.55, 16.1], [-2.1, 6.88, 17.25], [-4.21, 10.34, 18.46], [-2.1, 8.62, 19.71], [-4.21, 6.9, 20.94], [-2.1, 5.18, 22.16], [-4.21, 8.62, 23.37], [-2.1, 6.9, 24.6], [-4.21, 5.18, 25.82], [-2.1, 8.62, 27.06], [2.11, 3.46, 2.48], [0.0, 0.01, 3.73], [2.11, 1.72, 4.95], [0.0, 3.43, 6.18], [2.11, -0.02, 7.39], [-0.0, 1.69, 8.6], [2.11, 3.41, 9.84], [-0.0, 5.1, 11.05], [2.06, 1.7, 12.27], [-0.0, 3.38, 13.42], [2.12, 5.15, 14.75], [0.03, 3.43, 16.11], [2.12, 1.72, 17.25], [0.01, 5.17, 18.5], [2.11, 3.46, 19.71], [0.0, 1.73, 20.94], [2.11, 0.02, 22.16], [0.0, 3.46, 23.37], [2.11, 1.74, 24.6], [0.0, 0.02, 25.82], [2.11, 3.46, 27.06], [2.11, 8.62, 2.48], [0.0, 5.17, 3.73], [2.11, 6.87, 4.95], [0.0, 8.59, 6.18], [2.12, 5.14, 7.4], [0.01, 6.85, 8.6], [2.12, 8.57, 9.84], [0.02, 10.26, 11.05], [2.15, 6.81, 12.32], [0.02, 8.54, 13.42], [2.04, 10.28, 14.82], [-0.01, 8.59, 16.11], [2.13, 6.88, 17.23], [0.0, 10.33, 18.5], [2.11, 8.61, 19.72], [0.01, 6.89, 20.94], [2.11, 5.18, 22.15], [0.0, 8.62, 23.37], [2.11, 6.9, 24.6], [0.0, 5.18, 25.82], [2.11, 8.62, 27.06], [6.32, 8.62, 2.48], [4.21, 5.17, 3.73], [6.32, 6.87, 4.95], [4.22, 8.59, 6.17], [6.32, 5.14, 7.4], [4.22, 6.85, 8.61], [6.32, 8.57, 9.84], [4.22, 10.27, 11.0], [6.29, 6.81, 12.32], [4.22, 8.24, 13.47], [6.4, 10.27, 14.82], [4.22, 8.56, 16.1], [6.3, 6.88, 17.23], [4.22, 10.33, 18.51], [6.33, 8.61, 19.72], [4.22, 6.89, 20.94], [6.32, 5.18, 22.15], [4.22, 8.62, 23.37], [6.32, 6.9, 24.6], [4.21, 5.18, 25.82], [6.32, 8.62, 27.06], [-2.1, 6.05, 2.51], [-4.21, 7.74, 3.78], [-2.1, 9.46, 4.96], [-4.21, 6.01, 6.18], [-2.1, 7.72, 7.4], [-4.21, 9.44, 8.61], [-2.11, 5.98, 9.82], [-4.2, 7.71, 11.04], [-2.09, 9.4, 12.25], [-2.08, 7.72, 14.76], [-4.2, 5.99, 16.17], [-2.11, 9.46, 17.27], [-4.21, 7.76, 18.55], [-2.1, 6.03, 19.73], [-4.21, 9.48, 20.94], [-2.1, 7.76, 22.16], [-4.21, 6.04, 23.37], [-2.1, 9.48, 24.59], [-4.21, 7.76, 25.77], [-2.1, 6.06, 27.04], [2.11, 0.89, 2.51], [0.0, 2.58, 3.78], [2.11, 4.3, 4.96], [0.0, 0.85, 6.18], [2.11, 2.56, 7.4], [0.0, 4.28, 8.6], [2.12, 0.83, 9.82], [-0.02, 2.53, 10.98], [2.11, 4.24, 12.25], [0.0, 0.82, 13.39], [2.1, 2.56, 14.76], [0.0, 0.87, 16.16], [2.12, 4.3, 17.27], [0.01, 2.59, 18.55], [2.11, 0.87, 19.73], [0.01, 4.32, 20.94], [2.11, 2.6, 22.16], [0.0, 0.88, 23.37], [2.11, 4.32, 24.59], [0.0, 2.6, 25.77], [2.11, 0.9, 27.04], [2.11, 6.05, 2.51], [0.0, 7.74, 3.78], [2.11, 9.46, 4.96], [0.0, 6.0, 6.18], [2.11, 7.72, 7.39], [0.01, 9.44, 8.6], [2.13, 5.98, 9.83], [0.03, 7.69, 10.98], [2.15, 9.4, 12.28], [0.02, 5.98, 13.39], [2.07, 7.71, 14.78], [0.01, 6.03, 16.16], [2.11, 9.44, 17.29], [0.0, 7.75, 18.55], [2.12, 6.03, 19.72], [0.0, 9.48, 20.94], [2.11, 7.76, 22.16], [0.0, 6.03, 23.37], [2.11, 9.48, 24.59], [0.0, 7.76, 25.77], [2.11, 6.06, 27.04], [6.32, 6.05, 2.51], [4.21, 7.74, 3.77], [6.32, 9.46, 4.96], [4.22, 6.01, 6.18], [6.32, 7.72, 7.39], [4.22, 9.44, 8.58], [6.31, 5.98, 9.83], [4.22, 7.71, 11.02], [6.29, 9.4, 12.28], [6.37, 7.71, 14.78], [4.22, 5.97, 16.04], [6.33, 9.44, 17.29], [4.22, 7.76, 18.53], [6.32, 6.03, 19.72], [4.22, 9.48, 20.95], [6.32, 7.76, 22.16], [4.22, 6.04, 23.37], [6.32, 9.48, 24.59], [4.21, 7.76, 25.77], [6.32, 6.06, 27.04], [-4.2, 5.96, 13.46]], "top_of_the_easiest_route_A": [[-2.11, 5.2, 0.0], [-4.21, 6.93, 1.34], [-4.21, 6.93, 28.21], [2.11, 0.04, 0.0], [0.0, 1.77, 1.34], [0.0, 1.77, 28.21], [2.11, 5.2, 0.0], [0.0, 6.93, 1.34], [0.0, 6.93, 28.21], [6.32, 5.2, 0.0], [4.21, 6.93, 1.34], [4.21, 6.93, 28.21], [-2.11, 7.79, 0.0], [-4.21, 9.49, 1.37], [-4.21, 9.49, 28.17], [2.11, 2.63, 0.0], [0.0, 4.33, 1.37], [0.0, 4.33, 28.17], [2.11, 7.79, 0.0], [0.0, 9.49, 1.37], [0.0, 9.49, 28.17], [6.32, 7.79, 0.0], [4.21, 9.49, 1.37], [4.21, 9.49, 28.17], [-2.1, 8.61, 2.48], [-4.21, 5.16, 3.72], [-2.1, 6.87, 4.94], [-4.2, 8.58, 6.17], [-2.09, 5.13, 7.38], [-4.19, 6.84, 8.6], [-2.1, 8.55, 9.83], [-4.18, 10.23, 11.04], [-2.06, 6.84, 12.35], [-4.15, 8.46, 13.5], [-2.11, 10.23, 14.78], [-4.39, 8.86, 16.15], [-2.01, 6.91, 17.5], [-4.22, 10.38, 18.52], [-2.12, 8.65, 19.74], [-4.23, 6.92, 20.94], [-2.11, 5.18, 22.19], [-4.22, 8.64, 23.38], [-2.11, 6.91, 24.61], [-4.22, 5.19, 25.82], [-2.11, 8.63, 27.07], [2.11, 3.45, 2.48], [0.0, 0.0, 3.72], [2.11, 1.71, 4.94], [0.01, 3.42, 6.17], [2.12, -0.03, 7.38], [0.01, 1.68, 8.58], [2.13, 3.39, 9.83], [0.03, 5.08, 11.03], [2.06, 1.67, 12.27], [0.02, 3.34, 13.41], [2.04, 5.15, 14.77], [-0.0, 3.41, 16.11], [2.19, 1.7, 17.18], [-0.02, 5.18, 18.53], [2.11, 3.47, 19.73], [0.0, 1.75, 20.95], [2.11, 0.04, 22.16], [-0.0, 3.47, 23.38], [2.1, 1.75, 24.61], [0.0, 0.03, 25.82], [2.11, 3.47, 27.07], [2.11, 8.61, 2.48], [0.0, 5.16, 3.72], [2.11, 6.86, 4.94], [0.01, 8.58, 6.17], [2.12, 5.13, 7.38], [0.02, 6.83, 8.59], [2.11, 8.55, 9.82], [0.01, 10.25, 11.03], [2.14, 6.8, 12.28], [0.03, 8.48, 13.4], [1.97, 10.27, 14.83], [-0.0, 8.58, 16.17], [2.08, 6.91, 17.27], [-0.02, 10.35, 18.52], [2.12, 8.64, 19.75], [-0.01, 6.9, 20.98], [2.1, 5.19, 22.17], [-0.0, 8.64, 23.38], [2.11, 6.91, 24.61], [-0.0, 5.19, 25.83], [2.11, 8.63, 27.07], [6.32, 8.61, 2.48], [4.22, 5.16, 3.72], [6.32, 6.87, 4.94], [4.22, 8.58, 6.16], [6.33, 5.13, 7.38], [4.22, 6.83, 8.58], [6.33, 8.55, 9.81], [4.23, 10.23, 10.97], [6.32, 6.8, 12.28], [4.22, 8.33, 13.43], [6.52, 10.2, 14.71], [4.2, 8.69, 16.12], [6.31, 6.91, 17.27], [4.21, 10.39, 18.41], [6.32, 8.63, 19.71], [4.21, 6.92, 20.96], [6.32, 5.2, 22.17], [4.21, 8.64, 23.38], [6.32, 6.91, 24.61], [4.21, 5.19, 25.82], [6.32, 8.63, 27.07], [-2.1, 6.05, 2.51], [-4.21, 7.74, 3.77], [-2.1, 9.45, 4.95], [-4.2, 6.0, 6.17], [-2.09, 7.71, 7.38], [-4.2, 9.42, 8.59], [-2.09, 5.96, 9.82], [-4.18, 7.65, 11.03], [-2.08, 9.36, 12.26], [-3.22, 6.98, 15.52], [-2.13, 9.45, 17.26], [-4.22, 7.78, 18.52], [-2.13, 6.03, 19.78], [-4.21, 9.51, 20.96], [-2.11, 7.77, 22.17], [-4.22, 6.05, 23.38], [-2.11, 9.49, 24.6], [-4.22, 7.77, 25.78], [-2.11, 6.06, 27.04], [2.11, 0.89, 2.51], [0.0, 2.58, 3.77], [2.11, 4.29, 4.95], [0.01, 0.84, 6.17], [2.12, 2.55, 7.38], [0.02, 4.26, 8.59], [2.13, 0.81, 9.81], [0.01, 2.51, 10.98], [2.15, 4.19, 12.25], [-0.02, 0.76, 13.39], [2.06, 2.54, 14.77], [-0.02, 0.86, 16.18], [2.04, 4.32, 17.32], [-0.0, 2.61, 18.56], [2.12, 0.89, 19.71], [-0.0, 4.33, 20.96], [2.1, 2.61, 22.16], [0.0, 0.89, 23.38], [2.1, 4.33, 24.6], [-0.0, 2.6, 25.78], [2.11, 0.9, 27.04], [2.11, 6.04, 2.51], [0.0, 7.74, 3.77], [2.11, 9.45, 4.95], [0.01, 5.99, 6.17], [2.12, 7.71, 7.38], [0.01, 9.42, 8.59], [2.13, 5.96, 9.81], [0.02, 7.68, 10.98], [2.13, 9.38, 12.24], [0.04, 5.94, 13.34], [2.08, 7.74, 14.78], [-0.05, 6.07, 16.18], [2.1, 9.47, 17.32], [0.01, 7.78, 18.61], [2.1, 6.06, 19.75], [-0.0, 9.5, 20.96], [2.1, 7.77, 22.18], [-0.0, 6.05, 23.38], [2.1, 9.49, 24.6], [-0.0, 7.76, 25.78], [2.11, 6.06, 27.04], [6.32, 6.05, 2.51], [4.22, 7.74, 3.77], [6.33, 9.45, 4.95], [4.22, 6.0, 6.16], [6.33, 7.71, 7.37], [4.22, 9.41, 8.57], [6.33, 5.98, 9.79], [4.23, 7.67, 10.99], [6.32, 9.38, 12.25], [4.24, 5.85, 13.41], [6.31, 7.68, 14.77], [4.19, 6.12, 16.17], [6.3, 9.49, 17.25], [4.21, 7.81, 18.55], [6.31, 6.06, 19.74], [4.21, 9.5, 20.96], [6.32, 7.77, 22.17], [4.21, 6.05, 23.38], [6.32, 9.49, 24.6], [4.21, 7.77, 25.78], [6.32, 6.06, 27.04], [-4.3, 5.77, 13.46]]}, "notes_on_the_results": {"doubts": ["For Ag in place of Rh, with one Rh vacancy, at the boundary: its route along [1-10] passes a form with an atom on another element's site, and such routes weren't sought systematically.", "For Ag in place of Rh, with one Rh vacancy, at the boundary: its route along [11-1] passes a form with an atom on another element's site, and such routes weren't sought systematically."]}, "run_times": ["search for forms and paths on the learned potential PET-MAD, 2 runs (191 atoms): 43 to 1,988 s each on 16 vCPUs (AMD EPYC 9755).", "r²SCAN relaxations of forms, paths and saddles in the DFT code, 13 runs (191 atoms): 15 to 137 s each on one H100.", "force constants on the learned potential PET-MAD, from which DFT's optimiser starts, 11 runs (191 atoms): 63 to 447 s each on 8 vCPUs (AMD EPYC 9755).", "search for forms and paths on the learned potential PET-MAD, 12 runs (127 to 191 atoms): 1 to 216 s each on 8 vCPUs (AMD EPYC 9755).", "r²SCAN single point, with a search for lower electronic states, in the DFT code, 19 runs (127 to 191 atoms): 30 to 60 s each on one H100.", "PBEsol stresses of the perfect crystal, for its lattice, in the DFT code (2 atoms): 10 s on 16 vCPUs (AMD EPYC).", "PBEsol single point, with a search for lower electronic states, in the DFT code, 7 runs (127 to 191 atoms): 18 to 29 s each on one H100.", "RPBE stresses of the perfect crystal, for its lattice, in the DFT code (2 atoms): 8 s on 16 vCPUs (AMD EPYC).", "RPBE single point, with a search for lower electronic states, in the DFT code, 7 runs (127 to 191 atoms): 18 to 27 s each on one H100.", "r²SCAN single point, with a search for lower electronic states, in the DFT code, 2 runs (128 to 192 atoms): 207 to 923 s each on 16 vCPUs (AMD EPYC).", "PBEsol single point, with a search for lower electronic states, in the DFT code, 2 runs (128 to 192 atoms): 87 to 437 s each on 16 vCPUs (AMD EPYC).", "RPBE single point, with a search for lower electronic states, in the DFT code, 2 runs (128 to 192 atoms): 80 to 378 s each on 16 vCPUs (AMD EPYC).", "r²SCAN relaxations of forms, paths and saddles in the DFT code, 5 runs (127 atoms): 300 to 675 s each on 8 vCPUs (AMD EPYC 9755)."]}